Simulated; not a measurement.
{"formula": "Ag2GaBSe4", "space_group": "I-4", "property": "point defect", "of": {"defect": "Nd on Ag's site", "site": ["Ag", "2c", 0, 0.5, 0.25]}, "method": {"name": "r²SCAN supercell at one k-point, searched from several starting structures in PBEsol, corrected for its size, and set against HSE06's band edges, with the 4f electrons of Nd held in the core, as many as Nd³⁺ has", "program": "VASP 6.6.1, with our DFT code for the band edges and the permittivity, and pydefect 0.10.1 for the correction", "known_error": "This sort of defect wasn't checked systematically, but donors' levels deeper than 0.1 eV were 0.4 eV from measured ones on average, and anion vacancies' 0.6 eV; any level at which the 4f shell of Nd gains or loses an electron is missing, and so is any charge that needs one; formation energies were 0.5 eV off for Schottky and Frenkel pairs, nearly all in halides, and a like calculation of neutral oxygen vacancies was 0.8 eV off."}, "notes": ["Only the nearest neighbours are listed, so longer bonds may be left out.", "The remaining notes are on the crystal's structure and ground state.", "r²SCAN puts Cu's and Ag's filled d levels too high, so such a compound's gap is typically 0.6 to 1.1 eV too narrow, and can close."], "caution": "Some of these results are doubtful; see the notes after them.", "values": {"stable_charges": null, "transition_levels": null, "formation_energy_with_fermi_level_at_valence_band_top_eV": null, "formation_energy_with_fermi_level_in_mid_gap_eV": null}, "structure": {"cell": {"a": 5.883, "c": 10.154}, "sites": [["Ag", "2a", 0, 0, 0], ["Ag", "2c", 0, 0.5, 0.25], ["Ga", "2b", 0, 0, 0.5], ["B", "2d", 0, 0.5, 0.75], ["Se", "8g", 0.1935, 0.2786, 0.6366]], "relaxed_in": "r²SCAN", "starting_structure": "a calculated one from the Alexandria database"}, "ground_state": {"method": "r²SCAN", "program": "our DFT code", "energy_above_hull_meV_per_atom": 29, "magnetic_order": "none"}, "notes_on_the_results": {"notes": ["Charges from +2 to −2 were calculated, in a supercell of 48 atoms whose images lie 10.6 Å apart. There, at one mean-value k-point, away from Γ, VASP relaxed 21 defect structures with PBEsol, and then, with r²SCAN, the best at each charge that the defect held. A relaxation stops, often at its first step in the second functional, once it is predicted to gain under 4 meV more in the first or 8 meV in the second, and that gain is counted. One that runs out of steps may have up to 50 meV left. The size correction (after Kumagai and Oba) uses a static permittivity of 10.1 to 11.0 by axis. Of two sites it is on the one that is lowest at a charge of +2, by 0.34 eV in PBEsol. Its other charges were started only there, and on another site its levels may differ.", "The band edges are HSE06's, by our DFT code, 1.9 eV apart. Aligned by the mean electrostatic potential, HSE06's valence-band top lies 0.39 eV below r²SCAN's, and its conduction-band bottom 0.23 eV above r²SCAN's, whose gap is 1.31 eV with the supercell's settings. Unless it is said below, a deep level stays put while those edges move, so its depth changes by that edge's shift.", "The defect's levels aren't settled, since at a charge of −1 and −2 the whole cell rearranged. Started from the same rearrangement, the perfect supercell gains nothing that matters in PBEsol, so the rearrangement is the defect's own, and reaches too far for this cell.", "The study goes on without counting those runs of the defect, so none of the numbers below is settled. That leaves no calculated state at a charge of −1 and −2, though one there may be stable. It may lie far lower, so any formation energy below may be far too high, and any charge beyond those that were calculated is a guess. As the Fermi level rises through the gap, the defect's charge goes from +2 to 0. (+2/0) lies 1.12 eV above the valence-band top and 0.81 eV below the conduction-band bottom. It takes more than one electron at once (negative U), and there the charge +1 lies 0.20 eV higher.", "At a charge of +2, it has 6 Se at 2.83 to 3.40 Å and 1 Ag at 3.42 Å, where Ag had 4 Se at 2.70 Å, and lies 0.8 Å off the site. At a charge of 0, it has 6 Se at 2.90 to 3.42 Å, 1 Ga at 2.97 Å and 1 Ag at 3.46 Å, where Ag had 4 Se at 2.70 Å, and lies 0.7 Å off the site, and one Ga atom has moved 1.8 Å towards the defect's site.", "Formation energy, not settled: 2.98 eV with the Fermi level in mid-gap (1.04 eV at the valence-band top and 3.29 eV at the conduction-band bottom), under the conditions of growth that favour the defect most, with chemical potentials, counted from the elements at 0 K, of −5.47 eV for Nd and −0.16 eV for Ag, in equilibrium with solid BSe from our own calculations, solid BSe₂ from the Materials Project, solid Ag₉GaSe₆ from the Materials Project, solid AgGaSe₂ from the Materials Project and solid Nd₁₀Se₁₉ from the Materials Project. These energies put the crystal 29 meV per atom above its competing phases of other formulas, which is within the functional's error, so it is taken as level with them, which narrows the chemical potentials' range or fixes them.", "At a charge of +1 the defect can capture an electron from the conduction-band bottom, which frees 1.01 eV. Its luminescence isn't settled, since its levels aren't, so these numbers are only for information. The atoms then rearrange, by 18.9 amu^½ Å in mass-weighted distance, and give 1.11 eV to phonons, which is more than that, so it gives off no light. Of that relaxation, 0.05 eV is the correction for the cell's size, mostly for the ions' polarisation beyond it. The motion and its forces are only those within the cell. An atom moves by 1.5 Å or more, so that distance is too long if a like site lies nearer. By the forces that set off that motion, the phonons' mean energy is 8 meV, and so the Huang–Rhys factor is 148. The two states' parabolas cross 0.00 eV up, which is the classical barrier to capture without light. Any error in HSE06's gap passes into these energies. This capture is at the level (+1/0), 0.92 eV above the valence-band top and 1.01 eV below the conduction-band bottom. That isn't among the levels above, since the state at a charge of +1 misses being stable by 0.20 eV where it comes nearest. In that state, with one unpaired electron and 49% of the atoms' spin on one Nd, it has 6 Se at 2.85 to 3.17 Å, 2 Ag at 3.37 to 3.41 Å and 1 Ga at 3.38 Å, where Ag had 4 Se at 2.70 Å, and lies 1.1 Å off the site.", "At a charge of 0, −1 and −2 at least one starting structure didn't settle, or rearranged the whole cell, and is left out. The 4f electrons of Nd are held in the core, so any band edge, level or trapping that they would bring is left out.", "These further numbers aren't settled. States at a charge of −1 and −2 aren't counted, since the whole cell rearranged. If they are counted, then by r²SCAN's own states, at +2, +1, 0, −1 and −2, the uncounted state at a charge of −1 misses being stable by 0.19 eV, and the uncounted state at a charge of −2 misses being stable by 0.04 eV."]}, "run_times": {"this_property": ["Our DFT code, r²SCAN single point (8 atoms, 4×4×4 k-mesh): 5 s on 4 vCPUs (AMD EPYC 9R45).", "Our DFT code, HSE06 single point with band energies (8 atoms, 5×5×5 k-mesh, bands at 1 k-point): 82 s on 16 vCPUs (AMD EPYC).", "Our DFT code, r²SCAN single point with band energies (8 atoms, 5×5×5 k-mesh, bands at 4 k-points): 12 s on 4 vCPUs (AMD EPYC).", "Our DFT code, r²SCAN DFPT Γ-point phonons, permittivity and Born charges with their ground state (8 atoms, 128 k-points, 432-point k-mesh for the density and further k-points of its own for the field's response): 77 s on 16 vCPUs (AMD EPYC).", "pydefect, finite-size charge corrections, 30 runs: 2 to 4 s each on 4 vCPUs (AMD EPYC), summing to 87 s.", "Its runs, timed or not, include those on the perfect crystal, and any on an element, but not those behind its hull of competing phases."]}}